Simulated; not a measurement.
{"material": "amorphous SiO₂/largely crystalline HfO₂ with an oxide layer of 75% Ho and 25% Ti", "family": "dipole layers between amorphous silica and largely crystalline hafnia", "design": {"dopant": "Ti", "codopant": "Ho", "share": 75}, "added_cations_1e14_per_cm2": {"Ho": 5.44, "Ti": 1.81}, "method": "Learned potentials made this structure. NEP89 quenched the two films, and PET-MAD relaxed them, and then, with every mass set to 25 u, melted the middle of the stack at 5000 K, held it at 3200 K for 4.5 ps, cooled it to 1400 K in 9 ps and then to 100 K, and relaxed it. r²SCAN in our DFT code at 500 eV (PAW, Γ point, dipole correction) then relaxed it for up to 12 steps, towards 0.12 eV/Å. Atoms tagged 0 stayed where the potentials put them, and those tagged 2 moved as one body. The undoped stacks' and crystalline oxides' values were calculated beforehand in our DFT code, with the same PAW files. A threshold shift is the vacuum step of a blank, which is the same stack with a layer of HfO₂, less this stack's. The learned potential is poor for open 4f shells, so it melted Y in place of Ho, and only the DFT relaxation tells the two apart. There Ho is trivalent, with its 4f electrons held in the core, so their levels are left out of the gap.", "check_against_measurements": "This method missed its check: for six elements, differences between mean shifts were 0.32 V off, where 0.25 was allowed and predicting no change gives 0.44. That supports a large change's direction, and not its size. The other quantities are unchecked. No measured shift was compared for Ho. Measured with Ti alone, in other stacks: about +0.25 V for 1 nm of its oxide (Maeng et al., Applied Physics Letters 96, 082905, 2010).", "limits": "There is no silicon channel, gate metal or fixed charge, and the layer was put at the interface by hand. The potentials have no explicit long-range electrostatics. PET-MAD's energies favour large dipoles more than r²SCAN's do, so it probably exaggerates differences between layers. The slab's free faces can set its gap. The melt's height is fixed by an assumed volume for each oxide, which the added thickness mostly repeats.", "note": "This is one small glass. Its step scatters from glass to glass by 0.6 to 1.2 V, depending on the layer, so only the mean of many is a prediction. A state's shares are as our DFT code divides it among the atoms, and another division would give other shares.", "caution": "Some of these results are doubtful; see the notes after them.", "zero_of_the_shifts": "The blank only adds HfO₂ to HfO₂, which should shift nothing, yet its vacuum step lies 0.26 ± 0.05 V from that of the stack with no layer, for an unknown cause. So the zero of these shifts is unsure by about that much, and those from the blank were mostly more negative than the measured ones. This layer's mean shift is negative from the blank and positive from the stack with no layer, so the calculation doesn't show which way it moves a threshold.", "threshold_shift_of_all_cells_V": {"mean": -0.199, "standard_error": 0.074, "cells": 127, "mean_from_the_stack_with_no_layer": 0.061}, "r2SCAN": {"vacuum_step_hafnia_less_silica_eV": -2.371, "slab_gap_eV": 1.824, "highest_filled_state_shares": {"Si": 0.04, "O": 0.96, "Hf": 0.0, "Ho": 0.0, "Ti": 0.0}, "lowest_empty_state_shares": {"Si": 0.01, "O": 0.18, "Hf": 0.01, "Ho": 0.01, "Ti": 0.79}, "threshold_shift_V": 0.744, "largest_force_left_eV_per_angstrom": 0.241, "dopants": {"Ho": {"effective_coordination_number": 5.64, "oxygen_bond_angstrom": 2.281, "share_of_its_oxygens_on_Si": 0.47, "share_of_its_oxygens_on_Hf": 0.66}, "Ti": {"effective_coordination_number": 4.19, "oxygen_bond_angstrom": 1.839, "share_of_its_oxygens_on_Si": 0.22, "share_of_its_oxygens_on_Hf": 0.78}}, "Si_O_Si_bridges": 41, "oxygens_on_one_Si": 15, "O_O_bonds": 0}, "structure_from_the_learned_potentials": {"cell_angstrom": [10.5, 10.5, 29.0], "elements": "Si Si O O Si O O Si O Si Si Si O O O O Si Si O O O O Si O O O O O Si O Si O O O O O Si O Si O Si O O O O O O O O O Si O Si Si Si Si O Si O O O O O Si Si O O O O O O Si O O O O O O Hf O O O O O Hf O O Hf O Hf O O Hf O O O Hf Hf O Hf Hf O O Hf O O O O Hf Hf O Hf Hf Hf O O O O Hf O O O O O O O Hf O Hf Hf O O Hf O O O O Hf Hf Hf O Hf O O Ho O O Ho O O Ho O O O O Ho O Ho Ho Ti O Ti O O O", "tags": "100111101110010111010010101001011010100111000111111010001110000100111010112212212112222221111121121222211212222121211112221111112122212121211122111111111111111111111", "positions_angstrom": [[7.393, 3.691, 14.664], [10.06, 7.42, 6.285], [2.42, 7.739, 7.423], [3.227, 8.157, 9.818], [9.264, 8.212, 13.604], [0.758, 3.406, 9.525], [4.97, 2.964, 12.168], [6.4, 3.985, 6.831], [5.441, 8.436, 14.284], [1.718, 1.84, 14.614], [5.548, 1.368, 12.179], [7.18, 6.887, 5.979], [9.618, 8.591, 7.337], [1.974, 0.578, 15.552], [2.889, 2.609, 8.347], [0.483, 9.871, 10.21], [9.854, 2.445, 13.083], [7.88, 3.731, 9.502], [6.654, 5.325, 5.889], [0.911, 5.736, 10.928], [2.307, 5.9, 5.628], [6.117, 7.909, 5.248], [5.256, 4.24, 11.163], [0.992, 3.598, 6.822], [4.145, 4.288, 9.998], [8.722, 7.001, 5.419], [7.722, 9.619, 9.119], [6.251, 1.048, 8.395], [8.091, 9.01, 7.702], [4.216, 0.494, 12.587], [3.432, 8.661, 8.274], [2.433, 0.887, 10.548], [10.169, 0.982, 12.448], [0.709, 1.144, 8.269], [8.371, 2.882, 13.613], [4.889, 4.062, 7.401], [0.096, 4.39, 10.637], [2.571, 5.163, 8.102], [4.986, 8.916, 5.873], [0.062, 0.902, 19.81], [1.626, 0.217, 9.275], [10.408, 7.266, 14.352], [0.806, 8.001, 5.381], [0.138, 6.085, 7.046], [6.625, 2.439, 6.25], [7.915, 7.45, 13.1], [6.008, 0.945, 10.732], [8.166, 2.151, 9.566], [10.005, 8.784, 12.203], [9.11, 4.634, 10.046], [1.448, 6.899, 14.748], [2.778, 10.134, 8.266], [9.803, 10.244, 11.416], [1.266, 2.675, 8.156], [3.678, 4.028, 8.468], [6.469, 0.862, 6.77], [2.254, 6.802, 13.293], [2.661, 0.528, 12.099], [6.593, 1.04, 13.306], [7.447, 4.266, 8.03], [7.717, 10.283, 6.714], [4.834, 8.659, 7.479], [3.55, 8.438, 5.186], [7.297, 0.668, 9.713], [1.484, 5.181, 6.876], [7.299, 7.582, 7.464], [2.066, 1.747, 13.019], [8.353, 0.178, 11.021], [2.205, 9.579, 12.659], [5.354, 0.035, 5.846], [4.989, 5.536, 12.149], [2.321, 7.546, 5.808], [2.244, 7.932, 15.759], [8.225, 2.502, 18.24], [3.789, 4.338, 23.762], [6.235, 7.832, 23.81], [2.704, 0.852, 20.104], [6.554, 6.08, 21.998], [7.671, 0.832, 22.278], [2.685, 7.835, 20.137], [3.834, 6.077, 21.802], [0.245, 2.277, 17.509], [2.829, 9.587, 18.172], [9.088, 9.58, 21.801], [7.672, 4.332, 22.284], [9.042, 7.833, 23.759], [3.788, 0.833, 23.753], [2.423, 7.83, 22.28], [6.23, 0.828, 23.803], [9.449, 6.056, 19.621], [7.989, 7.838, 20.207], [2.961, 2.239, 17.934], [9.438, 9.583, 19.701], [6.717, 4.174, 10.572], [9.036, 0.834, 23.754], [5.246, 7.737, 19.912], [1.44, 7.907, 18.446], [10.336, 6.08, 23.387], [0.02, 7.847, 19.948], [2.423, 4.332, 22.284], [5.088, 9.578, 23.382], [6.553, 2.582, 21.996], [1.308, 9.581, 22.0], [9.469, 2.643, 19.805], [5.612, 9.552, 18.154], [6.233, 4.327, 23.814], [0.067, 4.25, 19.542], [9.082, 2.586, 21.802], [5.085, 6.079, 23.39], [2.42, 0.832, 22.282], [3.833, 2.588, 21.803], [6.794, 7.865, 18.583], [7.674, 7.83, 22.283], [4.136, 2.584, 19.628], [1.304, 6.08, 21.993], [4.792, 0.448, 15.68], [5.263, 0.85, 19.905], [8.066, 9.47, 18.243], [1.544, 0.719, 18.351], [9.04, 4.338, 23.76], [3.836, 9.578, 21.797], [1.303, 2.581, 21.992], [0.326, 6.258, 18.017], [7.877, 0.917, 16.42], [5.6, 2.355, 17.931], [2.754, 4.313, 19.99], [4.436, 2.302, 16.211], [8.829, 9.406, 14.548], [10.335, 9.58, 23.389], [4.069, 6.035, 19.742], [0.985, 7.828, 23.81], [0.979, 0.832, 23.811], [5.085, 2.581, 23.389], [8.055, 4.328, 20.12], [0.983, 4.328, 23.81], [7.982, 0.78, 20.142], [3.792, 7.831, 23.752], [4.157, 9.581, 19.68], [10.334, 2.581, 23.387], [6.122, 6.684, 13.498], [0.303, 9.579, 18.081], [6.821, 0.704, 18.47], [6.559, 9.579, 21.99], [9.082, 6.082, 21.801], [3.15, 4.774, 13.586], [10.463, 3.587, 12.111], [5.262, 4.393, 19.654], [3.422, 9.495, 14.677], [4.557, 5.918, 14.752], [8.037, 6.239, 18.198], [1.574, 4.425, 17.864], [5.523, 6.456, 17.562], [1.814, 5.436, 15.419], [5.97, 3.072, 15.164], [4.029, 4.354, 16.955], [6.848, 10.17, 14.801], [0.13, 2.374, 14.605], [1.655, 7.757, 11.259], [6.849, 4.372, 18.14], [9.115, 2.194, 16.562], [2.901, 6.376, 18.058], [4.053, 6.036, 16.52], [8.318, 3.767, 16.052], [7.149, 5.186, 14.206], [2.822, 2.988, 15.027]]}, "structure_after_r2SCAN": {"cell_angstrom": [10.5, 10.5, 29.0], "elements": "Si Si O O Si O O Si O Si Si Si O O O O Si Si O O O O Si O O O O O Si O Si O O O O O Si O Si O Si O O O O O O O O O Si O Si Si Si Si O Si O O O O O Si Si O O O O O O Si O O O O O O Hf O O O O O Hf O O Hf O Hf O O Hf O O O Hf Hf O Hf Hf O O Hf O O O O Hf Hf O Hf Hf Hf O O O O Hf O O O O O O O Hf O Hf Hf O O Hf O O O O Hf Hf Hf O Hf O O Ho O O Ho O O Ho O O O O Ho O Ho Ho Ti O Ti O O O", "tags": "100111101110010111010010101001011010100111000111111010001110000100111010112212212112222221111121121222211212222121211112221111112122212121211122111111111111111111111", "positions_angstrom": [[7.71, 3.794, 14.323], [10.06, 7.42, 6.285], [2.42, 7.739, 7.423], [3.282, 8.174, 9.818], [9.284, 8.123, 13.413], [0.773, 3.434, 9.494], [5.02, 2.907, 12.178], [6.4, 3.985, 6.831], [5.515, 8.288, 14.294], [1.947, 1.886, 14.551], [5.673, 1.325, 12.169], [7.18, 6.887, 5.979], [9.618, 8.591, 7.337], [2.139, 0.602, 15.481], [2.889, 2.609, 8.347], [0.551, 9.828, 10.132], [10.116, 2.496, 12.858], [7.943, 3.67, 9.453], [6.654, 5.325, 5.889], [0.914, 5.867, 10.748], [2.307, 5.9, 5.628], [6.117, 7.909, 5.248], [5.31, 4.127, 11.098], [0.992, 3.598, 6.822], [4.138, 4.183, 10.003], [8.722, 7.001, 5.419], [7.724, 9.603, 9.127], [6.251, 1.048, 8.395], [8.091, 9.01, 7.702], [4.366, 0.372, 12.474], [3.432, 8.661, 8.274], [2.463, 0.884, 10.531], [10.415, 1.043, 12.232], [0.709, 1.144, 8.269], [8.607, 2.943, 13.248], [4.889, 4.062, 7.401], [0.166, 4.479, 10.557], [2.571, 5.163, 8.102], [4.986, 8.916, 5.873], [0.752, 0.896, 19.338], [1.656, 0.235, 9.25], [10.41, 7.08, 14.032], [0.806, 8.001, 5.381], [0.138, 6.085, 7.046], [6.625, 2.439, 6.25], [7.943, 7.514, 12.693], [6.134, 1.001, 10.708], [8.293, 2.104, 9.413], [10.11, 8.856, 12.152], [9.121, 4.589, 10.097], [1.454, 6.833, 14.499], [2.778, 10.134, 8.266], [9.905, 10.267, 11.314], [1.266, 2.675, 8.156], [3.678, 4.028, 8.468], [6.469, 0.862, 6.77], [2.344, 6.803, 13.094], [2.801, 0.492, 12.05], [6.733, 0.949, 13.272], [7.447, 4.266, 8.03], [7.717, 10.283, 6.714], [4.834, 8.659, 7.479], [3.55, 8.438, 5.186], [7.368, 0.679, 9.66], [1.484, 5.181, 6.876], [7.299, 7.582, 7.464], [2.326, 1.763, 12.981], [8.458, 0.22, 10.973], [2.296, 9.585, 12.659], [5.354, 0.035, 5.846], [5.086, 5.515, 11.93], [2.321, 7.546, 5.808], [2.136, 7.931, 15.517], [8.788, 2.502, 17.835], [4.54, 4.332, 23.26], [6.985, 7.826, 23.308], [3.402, 0.763, 19.585], [7.305, 6.074, 21.496], [8.422, 0.826, 21.776], [3.39, 7.853, 19.617], [4.584, 6.071, 21.3], [0.737, 2.347, 17.102], [3.477, 9.575, 17.548], [9.839, 9.574, 21.299], [8.422, 4.325, 21.782], [9.793, 7.826, 23.257], [4.539, 0.827, 23.251], [3.174, 7.823, 21.778], [6.98, 0.822, 23.301], [10.206, 6.034, 19.151], [8.678, 7.868, 19.704], [3.496, 2.294, 17.567], [10.113, 9.58, 19.215], [6.764, 3.968, 10.532], [9.787, 0.828, 23.252], [5.945, 7.718, 19.299], [2.066, 7.913, 17.87], [11.087, 6.074, 22.885], [0.708, 7.846, 19.442], [3.174, 4.325, 21.782], [5.838, 9.572, 22.88], [7.304, 2.576, 21.494], [2.059, 9.575, 21.498], [10.189, 2.638, 19.282], [6.28, 9.56, 17.523], [6.984, 4.321, 23.312], [0.799, 4.23, 19.068], [9.832, 2.579, 21.3], [5.836, 6.072, 22.888], [3.17, 0.826, 21.78], [4.583, 2.582, 21.301], [7.54, 7.866, 18.049], [8.425, 7.824, 21.782], [4.792, 2.602, 19.162], [2.054, 6.073, 21.491], [4.909, 0.506, 15.393], [5.929, 0.803, 19.416], [8.724, 9.524, 17.763], [2.141, 0.709, 17.82], [9.791, 4.332, 23.258], [4.586, 9.572, 21.295], [2.053, 2.574, 21.49], [1.051, 6.203, 17.573], [8.295, 1.006, 15.968], [6.168, 2.378, 17.5], [3.455, 4.353, 19.532], [4.875, 2.387, 15.889], [8.82, 9.117, 14.56], [11.086, 9.573, 22.887], [4.72, 6.017, 19.263], [1.735, 7.822, 23.308], [1.73, 0.826, 23.309], [5.836, 2.574, 22.887], [8.789, 4.333, 19.644], [1.734, 4.322, 23.308], [8.686, 0.776, 19.674], [4.543, 7.825, 23.25], [4.798, 9.552, 19.106], [11.084, 2.575, 22.885], [6.215, 6.685, 13.191], [0.921, 9.58, 17.606], [7.461, 0.727, 18.046], [7.31, 9.573, 21.488], [9.833, 6.076, 21.299], [3.13, 4.755, 13.32], [10.826, 3.698, 12.049], [5.959, 4.41, 19.227], [3.527, 9.44, 14.614], [4.67, 5.761, 14.384], [8.795, 6.233, 17.744], [2.181, 4.359, 17.24], [6.402, 6.346, 17.001], [1.795, 5.329, 15.049], [6.324, 3.141, 14.797], [4.55, 4.376, 16.716], [6.927, 10.068, 14.782], [0.334, 2.368, 14.415], [1.679, 7.822, 11.181], [7.555, 4.399, 17.759], [9.559, 2.244, 16.12], [3.666, 6.549, 17.485], [4.837, 6.015, 16.16], [8.681, 3.828, 15.675], [7.385, 5.296, 13.916], [2.991, 3.069, 14.993]]}, "notes_on_the_results": {"known_limit": "Where our DFT code holds a lanthanide's 4f shell in the core, it uses pslibrary's PAW files with an added f projector. That projector was set by agreement with VASP, so a repeat in VASP isn't wholly independent. "}, "run_times": ["melt and quench of 2 cells with the learned potential PET-MAD, 64 runs (165 atoms): 2,099 to 6,058 s each on 4 vCPUs (AMD EPYC, Intel Xeon).", "r²SCAN relaxation in our DFT code, 128 runs (165 atoms): 140 to 911 s each on 16 vCPUs (AMD EPYC, Intel Xeon).", "HSE06 single point in our DFT code, 4 runs (165 atoms): 481 to 736 s each on 16 vCPUs (AMD EPYC)."]}